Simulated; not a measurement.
{"formula": "CoGa2Se4", "space_group": "I-4", "property": "band gap", "method": {"name": "HSE06, without phonons or spin–orbit coupling", "program": "dft", "known_error": "In our tests on 44 magnetic insulators of 3d metals, HSE06 missed the measured gap, mostly an edge of absorption, by 0.7 eV on average, and was usually too wide."}, "notes": ["Whether the gap is direct is judged in the zone of the magnetic cell, which is twice as large as the crystal's primitive cell and folds its bands.", "HSE06 can open a false gap in a magnetic chalcogenide, pnictide or intermetallic compound of V, Cr, Fe, Co or Ni that is really a metal, or make a real gap far too wide: in one of our tests three times the measured one.", "Excitations within a partly filled d shell can absorb light far below this gap.", "The remaining notes are on the crystal's structure and ground state.", "r²SCAN can choose the wrong magnetic order, or give one to a crystal that really has none."], "values": {"band_gap_eV": 2.67, "gap_type": "indirect", "least_direct_gap_eV": 2.73}, "structure": {"cell": {"a": 5.534, "c": 10.927}, "sites": [["Co", "2a", 0, 0, 0], ["Ga", "2b", 0, 0, 0.5], ["Ga", "2c", 0, 0.5, 0.25], ["Se", "8g", 0.2387, 0.2596, 0.8698]], "relaxed_in": "r²SCAN", "starting_structure": "a calculated one from the Alexandria database"}, "ground_state": {"method": "r²SCAN", "program": "dft", "energy_above_hull_meV_per_atom": 0, "band_gap_eV": 1.44, "magnetic_order": "antiferromagnetic"}, "run_times": {"this_property": ["HSE06 single point with band energies (14 atoms, 24 k-points, bands at 7 k-points, spin-polarised): 1.8 min on 16 vCPUs (AMD EPYC)."]}}